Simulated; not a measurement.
{"formula": "Ag2CuCdCl6", "space_group": "P1", "property": "refractive index and optical absorption", "method": {"name": "r²SCAN by independent particles, moved to HSE06's gap, without excitons, local fields, phonons or spin–orbit coupling", "program": "dft", "known_error": "We have no test on magnets, and in our tests on 54 other crystals with direct gaps over 1.2 eV, it missed the refractive index measured below the gap by 3% on average."}, "notes": ["The onsets share the error of HSE06's gap. In our tests on 44 magnetic insulators of 3d metals, HSE06 missed the measured gap, mostly an edge of absorption, by 0.7 eV on average, and was usually too wide.", "The remaining notes are on the crystal's structure and ground state.", "r²SCAN binds monovalent Cu in halides too weakly against divalent Cu and the metal, by 0.3 to 0.5 eV for each Cu atom in our tests against measurement. So it makes the real CuCl, CuBr and CuI unstable, and halides with less Cu too stable.", "r²SCAN can choose the wrong magnetic order, or give one to a crystal that really has none."], "caution": "Some of these results are doubtful; see the notes after them.", "structure": {"cell": {"a": 6.554, "b": 6.605, "c": 6.796, "alpha": 62.65, "beta": 90.08, "gamma": 63.8}, "sites": [["Ag", "1a", 0, 0, 0], ["Ag", "1a", 0.4814, 0.0222, 0.5026], ["Cu", "1a", 0.199, 0.5796, 0.6312], ["Cd", "1a", 0.7009, 0.5771, 0.1369], ["Cl", "1a", 0.0935, 0.4689, 0.3847], ["Cl", "1a", 0.3025, 0.7131, 0.8555], ["Cl", "1a", 0.4204, 0.7237, 0.3886], ["Cl", "1a", 0.5912, 0.0541, 0.8761], ["Cl", "1a", 0.8129, 0.1015, 0.347], ["Cl", "1a", 0.9669, 0.4545, 0.8554]], "relaxed_in": "r²SCAN", "starting_structure": "a calculated one from the Alexandria database"}, "values": {"refractive_index_at_long_wavelengths": 2.09, "electronic_permittivity": 4.39, "refractive_index_at_589_nm": 2.23, "refractive_index_at_589_nm_by_polarisation": {"at 28° from a": 2.39, "at 57° from c": 1.97, "at 29° from b": 2.33}, "birefringence_at_long_wavelengths": 0.327, "birefringence_at_589_nm": 0.419, "abbe_number": null, "onset_of_direct_absorption_at_1_per_μm_eV": 2.01, "onset_above_band_gap_eV": 0.09, "onset_of_direct_absorption_at_10_per_μm_eV": 2.02, "direct_absorption_at_589_nm_per_μm": 24, "efficiency_of_an_ideal_solar_cell_0.5_μm_thick_by_direct_absorption_percent": 21.3}, "ground_state": {"method": "r²SCAN", "program": "dft", "energy_above_hull_meV_per_atom": 44, "magnetic_order": "antiferromagnetic"}, "notes_on_the_results": {"notes": ["Every transition is moved up by 1.34 eV, which makes the least direct gap 2.01 eV, as in HSE06. The band gap in HSE06 is 1.92 eV, and without phonons nothing is absorbed between the two.", "The transition across r²SCAN's least direct gap is weak: its Kane energy 2|p|²/m is 0.02 eV, as a mean over polarisations. No transition at that point up to 3.0 eV higher has a mean Kane energy of 1 eV. But absorption is strong just above that gap, so the transition across the least direct gap doesn't describe the edge.", "Up to 9 eV, the mean ε₂, smoothed by 0.1 eV, has peaks of 3.9 at 2.1 eV and 0.68 at 4.1 eV.", "Light of 589 nm lies above the direct gap, so the index there is the real part of a complex one, which we haven't tested and which can change fast with the wavelength. The mean index doesn't rise from 656 nm to 486, where it is 2.54 and 2.00, so it has no Abbe number.", "The mean indices, the absorption, its onsets and the efficiency are from n and k averaged over the three principal polarisations, whose permittivities are the eigenvalues of the complex tensor. The electronic permittivity is the mean of those eigenvalues in the static limit, and so needn't be the mean index squared. At 589 nm the three polarisations have indices of 1.95, 2.12 and 2.62, and coefficients 4πk/λ of 5.9, 20 and 47 per μm. The principal polarisations aren't all linear here, so their indices differ from those of linear ones, which give the birefringence. Where the polarisations differ much, a real film or powder can be far from their mean, depending on its grains' size and orientation.", "Sunlight (AM1.5G) offers 16.4 mA/cm² above the band gap of 1.92 eV, of which a film 500 nm thick on a mirror, with no reflection at its front, absorbs 14.3 by direct transitions. With only the radiative loss of a perfect absorber with that gap, a film's efficiency would be 21.3%. That is as uncertain as the absorption near the edge.", "The shift exceeds the gap that it corrects, so the strength of the absorption near the edge is uncertain. Where that absorption is strong, the index is uncertain too, even at long wavelengths. In a magnet one shift for all transitions is crude, and those within an ion's own shell, which colour many such crystals, are missing.", "The remaining notes are on the crystal's structure and ground state.", "Without a U, the gap in r²SCAN of a compound with moments on an open d shell can be several times too narrow."]}, "run_times": {"this_property": ["HSE06 single point with band energies (20 atoms, 18 k-points, bands at 8 k-points, spin-polarised): 2.1 min on 16 vCPUs (Intel Xeon).", "r²SCAN single point with independent-particle optics (20 atoms, 90 k-points, 204 bands, k·p interpolation between the k-points, spin-polarised): 2.5 min on 16 vCPUs (Intel Xeon).", "r²SCAN single point with independent-particle optics (20 atoms, 90 k-points, 1 k-point for the optics, 29 empty bands, spin-polarised): 2.0 min on 16 vCPUs (Intel Xeon).", "Together these used 1.7 vCPU-hours."]}}